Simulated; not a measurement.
{"formula": "ScNi5As", "space_group": "P4/mmm", "property": "orbital make-up of the electronic states", "method": {"name": "r²SCAN, with Löwdin's projections of the states", "program": "our DFT code", "known_error": "In our tests on 61 crystals, our DFT code and VASP agreed within 0.05 eV on a centre and 1 point on a share nine times in ten, but another choice of orbitals often changes a share by 10 to 60% of itself, and typically moves a centre by 0.1 eV, or by 0.3 for an early metal's d and 0.7 for a metal's p."}, "notes": ["Our DFT code projects the states on free atoms' orbitals, made orthogonal by Löwdin's method, and our own script averages over energy, so counts and shares are approximate.", "A shell's centre is the mean energy of the middle 80% of its filled states, over all its element's atoms, and its marks are the means around their 10% and 90% points. Its count includes its share of the bonds, so a formally empty shell has one too.", "Energies are from the Fermi level, and states are counted down to −12 eV, or −17 for Sc 3d, As 4s and As 4p. A shell may have gaps between its marks, so its centre is a mean and needn't be a level. Weight in a distant band can pull a mark far out, and the centre too.", "Densities of states are of both spins, and are converged to about 5%, except beside narrow peaks and in dips. Those at the Fermi level are averaged over about 0.1 eV, so beside a steep edge they take in its tail.", "The rest of the states lies in shells that aren't named, such as most elements' outer s, or in no orbital, as between the atoms. Most metals' empty p shells aren't projected on, so their neighbours' counts and shares take in part of that weight.", "The d shell of Sc is wide enough to take in part of the neighbours' states, so its weight in the filled states and at the Fermi level can be too high."], "values": {"filled_shells": {"Sc 3d": {"electrons_per_atom": 2.0, "centre_eV": -2.68, "lower_mark_eV": -4.3, "upper_mark_eV": -1.2}, "Ni 3d": {"electrons_per_atom": 8.9, "centre_eV": -2.13, "lower_mark_eV": -3.6, "upper_mark_eV": -1.0}, "As 4s": {"electrons_per_atom": 1.6, "centre_eV": -12.88, "lower_mark_eV": -13.7, "upper_mark_eV": -7.3}, "As 4p": {"electrons_per_atom": 3.9, "centre_eV": -5.41, "lower_mark_eV": -7.0, "upper_mark_eV": -2.0}}, "states_at_the_fermi_level_per_eV_per_atom": 0.25, "mean_states_per_eV_per_atom_in_ranges_from_the_fermi_level": {"−1.5 to 0 eV": 1.31, "−0.3 to 0 eV": 0.17, "0 to 0.3 eV": 0.37, "0 to 1.5 eV": 0.49}, "shares_at_the_fermi_level_percent": {"Ni 3d": 71, "As 4p": 14, "Sc 3d": 3, "As 4s": 1, "the rest": 11}, "states_at_the_fermi_level_per_eV_per_atom_of_its_element": {"Sc 3d": 0.049, "Ni 3d": 0.25, "As 4s": 0.021, "As 4p": 0.25}}, "structure": {"cell": {"a": 3.698, "c": 6.509}, "sites": [["Sc", "1a", 0, 0, 0], ["Ni", "1c", 0.5, 0.5, 0], ["Ni", "4i", 0, 0.5, 0.284], ["As", "1d", 0.5, 0.5, 0.5]], "relaxed_in": "r²SCAN", "starting_structure": "a calculated one from the Alexandria database"}, "ground_state": {"method": "r²SCAN", "program": "our DFT code", "energy_above_hull_meV_per_atom": 135, "magnetic_order": "none"}, "notes_on_the_results": {"notes": ["Within 1.5 eV of the Fermi level the density of states, per eV and atom and averaged over about 0.1 eV, is highest (3.50) at −1.35 eV. It stays above half of that from −2.43 to −1.12 eV, which reaches beyond those 1.5 eV. Within 1.5 eV of the Fermi level it is lowest (0.16) at −0.25 eV."]}, "run_times": {"this_property": ["Our DFT code, r²SCAN single point with density of states (7 atoms, 600 k-points, 3,240-point k-mesh for the density of states): 52 s on 4 vCPUs (Intel Xeon)."]}}